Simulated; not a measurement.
{"formula": "Sc3ZnAl", "space_group": "Cmcm", "property": "plasma frequency and Fermi velocity", "method": {"name": "r²SCAN", "program": "The DFT code and BoltzTraP2 26.3.1", "known_error": "In our tests on 28 metals, its plasma frequencies missed the measured ones by 13% in the median and were mostly too high, most of all in the magnets Fe and FeSn, at 1.7 and 2.6 times the measured."}, "notes": ["BoltzTraP2 interpolated the bands from 456 irreducible k-points. The sums over the Fermi surface are at 300 K, without spin–orbit coupling. The plasma frequency is Drude's, unscreened. All electrons are taken to have one mean free path λ, which isn't calculated. Correlations that make electrons heavier are left out.", "These are the figures of the magnetic order that is given, and can change much with that order.", "The remaining notes are on the crystal's structure and ground state.", "r²SCAN can give a metal moments that are too large, or that the real one lacks, and can choose the wrong order."], "values": {"plasma_frequency_eV": 2.81, "rms_fermi_velocity_1e5_m_per_s": 3.17, "resistivity_times_mean_free_path_1e-16_ohm_m2": 22.1, "lowest_plasma_frequency_eV": 2.17, "highest_plasma_frequency_eV": 3.09, "resistivity_times_mean_free_path_along_best_axis_1e-16_ohm_m2": 18.5, "resistivity_times_mean_free_path_along_worst_axis_1e-16_ohm_m2": 35.3, "spin_polarisation_of_current_percent": 8}, "structure": {"cell": {"a": 4.777, "b": 17.759, "c": 4.776}, "sites": [["Sc", "4c", 0, 0.0597, 0.25], ["Sc", "4c", 0, 0.2496, 0.25], ["Sc", "4c", 0, 0.4386, 0.25], ["Zn", "4c", 0, 0.6543, 0.25], ["Al", "4c", 0, 0.8452, 0.25]], "relaxed_in": "r²SCAN", "starting_structure": "a calculated one from the Alexandria database"}, "ground_state": {"method": "r²SCAN", "program": "dft", "energy_above_hull_meV_per_atom": 41, "magnetic_order": "ferromagnetic"}, "notes_on_the_results": {"notes": ["The plasma frequency is 3.09 eV along a, 3.08 along c and 2.17 along b, with a root mean square of 2.81.", "The resistivity times λ is 18.5 × 10⁻¹⁶ Ω m² along a, 18.7 along c and 35.3 along b, with a harmonic mean of 22.1.", "The mean plasma frequency is 2.07 eV for the majority spin and 1.90 eV for the minority spin, which add in squares. In these sums the two spins have 0.28 and 0.33 states per eV and atom, with root-mean-square velocities of 3.44 and 2.92 × 10⁵ m/s. With one relaxation time, the current's spin polarisation is 8%, in favour of the majority spin."]}, "run_times": {"this_property": ["r²SCAN single point with band energies, 5 runs (10 atoms, 448 k-points, spin-polarised): from 20 s (bands at 79 k-points) to 45 s (bands at 320 k-points) on 16 vCPUs (AMD EPYC), summing to 2.7 min.", "BoltzTraP2, band interpolation and Boltzmann transport, 3 runs (10 atoms, 12 bands): from 4 s (79 irreducible k-points) to 4 s (456 irreducible k-points) on 4 vCPUs (AMD EPYC), summing to 12 s.", "Together these used 44 vCPU-minutes."]}}